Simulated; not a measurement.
{"formula": "WRhPdPt", "space_group": "P4mm", "property": "Bader charges", "method": {"name": "r²SCAN, with Bader's analysis of the density", "program": "our DFT code", "known_error": "In our tests on over 100 crystals, our DFT code's and VASP's mean charges of an element differed by 0.01 e in the median, and by about 0.3 e at most, in perchlorates, where our DFT code's match a calculation with all the electrons."}, "notes": ["A Bader charge is not an oxidation state: in a salt it's usually smaller, and in an alloy it also counts how the atoms share the space.", "Our own script averages the atoms' charges, and gives any maximum of the density on a bond between two like atoms of a non-metal or metalloid to those atoms.", "Electrons between the atoms, as in an electride, count as an atom's unless the density has a maximum there.", "The values leave out spin–orbit coupling."], "structure": {"cell": {"a": 2.763, "c": 7.815}, "sites": [["W", "1a", 0, 0, 0], ["Rh", "1b", 0.5, 0.5, 0.2299], ["Pd", "1a", 0, 0, 0.4886], ["Pt", "1b", 0.5, 0.5, 0.7533]], "relaxed_in": "r²SCAN", "starting_structure": "a calculated one from the Alexandria database"}, "values": {"mean_charges_e": {"W": 0.97, "Rh": -0.37, "Pd": -0.07, "Pt": -0.53}, "mean_basin_volumes_Å3": {"W": 12.9, "Rh": 15.0, "Pd": 15.1, "Pt": 16.7}}, "ground_state": {"method": "r²SCAN", "program": "our DFT code", "energy_above_hull_meV_per_atom": 63, "magnetic_order": "none"}, "run_times": {"this_property": ["Our DFT code, r²SCAN single point with Bader charges (4 atoms, 3,468 k-points): 20 s on 4 vCPUs (AMD EPYC)."]}}